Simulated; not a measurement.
{"material": "amorphous Si₇₅Al₁₃Y₁₂ oxynitride with 37% N", "family": "silicate glasses and oxynitrides", "design": {"base": "Si", "second": "Al", "second_percent": 13, "third": "Y", "third_percent": 12, "fourth": null, "fourth_percent": 0, "nitrogen": 37}, "nominal_atomic_percent": {"Al": 5.03, "N": 22.67, "O": 38.6, "Si": 29.04, "Y": 4.65}, "method": "One cell of this glass, which learned potentials quenched from the melt and DFT then relaxed. One cell's values scatter about the glass's. Springs kept the hot anions from pairing. So fast a quench leaves more disorder than a real glass has, and the composition may really crystallise or unmix. VASP then calculated the cells in r²SCAN+rVV10 at one k-point, without spin. A cell counts as relaxed if no force is over 0.15 eV/Å. A learned potential proposes how the ions follow a strain or a field, and directions in which it slides are pinned. That can leave one cell's modulus a fifth too high. The moduli are Voigt's averages, an upper bound. Neighbours are counted within 1.32 times the cation's usual distance to its three nearest anions, and their means are over the cations. The mean bond length averages each kind of bond's median. The formation energy is from the elements' crystals and molecules, whose runs had their own cutoff and k-meshes, with no correction. The electrons' responses are plain r²SCAN's. The spectrum is of independent electrons on a finer mesh, with the empty bands raised by HSE06's shift. Tauc's line is fitted where α is 30,000 to 200,000 per cm, and no gap is given where it ends well below the cells' lowest transitions. The index is at 633 nm, from ε∞ in a finite field, with that spectrum's dispersion.", "check_against_measurements": {"summary": "Against measurements on dense films and bulk glasses of oxides and oxynitrides, this method's mean error, and its root-mean-square error in a change, were: density 1% low and 5% (45 cases); Young's modulus 18% low and 21% (29 cases); index 1% high and 3% (34 cases); dielectric constant κ 3% low and 37% (76 cases); Tauc gap 13% low and 23% (31 cases, and 1 with no value). Over amorphous materials of all sorts, they were 1% high and 2% for 50 bond lengths, and 1% high and 13% for 53 coordination numbers. No formation energy or thermal conductivity was compared.", "properties": {"density": {"bar": "met", "least_change_taken_as_resolved": "12%"}, "Young's modulus": {"bar": "missed, with an error in a change of 21% (23% among films), against a bar of 11% and 64% for predicting no change", "least_change_taken_as_resolved": "26%"}, "refractive index": {"bar": "missed, with an error in a change of 4.1% among films, against a bar of 3.5% and 19% for predicting no change", "least_change_taken_as_resolved": "7%"}, "dielectric constant κ": {"bar": "missed, with an error in a change of 37% (45% among films), against a bar of 15% and 90% for predicting no change", "least_change_taken_as_resolved": "45%"}, "Tauc gap": {"bar": "missed, with an error in a change of 23%, against a bar of 9% and 39% for predicting no change", "least_change_taken_as_resolved": "26%"}, "mean bond length": {"bar": "missed, with an error in a change of 2.7% among films, against a bar of 2% and 22% for predicting no change", "least_change_taken_as_resolved": "4%"}, "mean coordination number": {"bar": "missed, with an error in a change of 13% (15% among films), against a bar of 10% and 69% for predicting no change", "least_change_taken_as_resolved": "17%"}}}, "atoms_in_the_cell": {"Al": 5, "N": 23, "O": 39, "Si": 30, "Y": 4}, "density_g_per_cm3": 3.084, "youngs_modulus_gpa": 141.86, "mean_coordination": 4.179, "mean_bond_length_angstrom": 1.791, "formation_energy_ev_per_atom": -2.321, "static_dielectric_constant": 7.499, "refractive_index": 1.782, "tauc_gap_ev": 5.21, "bulk_modulus_gpa": 92.354, "shear_modulus_gpa": 57.018, "electronic_dielectric_constant": 3.11, "hse06_gap_between_levels_at_gamma_ev": 4.78, "failures": [], "structure_from_the_learned_potential": {"cubic_cell_side_angstrom": 10.704, "positions_angstrom": {"Al": [[5.031, 1.6, 10.486], [9.22, 0.074, 8.364], [2.74, 10.224, 6.407], [9.989, 1.949, 2.682], [4.921, 6.058, 2.759]], "N": [[3.768, 8.978, 5.41], [8.834, 0.618, 10.183], [1.446, 7.882, 4.272], [9.709, 5.503, 2.525], [3.27, 5.824, 9.936], [7.342, 4.014, 2.688], [2.822, 1.85, 4.033], [2.736, 5.636, 5.653], [3.887, 0.936, 1.278], [4.384, 3.451, 6.144], [8.171, 5.439, 7.74], [8.297, 5.165, 4.943], [5.46, 5.267, 4.329], [10.586, 1.962, 4.447], [9.42, 3.076, 1.059], [5.322, 8.904, 7.686], [7.084, 9.717, 1.067], [5.352, 5.018, 1.152], [6.593, 2.335, 0.559], [6.094, 7.376, 10.409], [6.036, 4.918, 9.408], [1.128, 7.322, 9.084], [1.539, 10.309, 4.907]], "O": [[7.614, 10.105, 7.895], [2.259, 9.67, 0.112], [6.56, 3.045, 7.688], [10.675, 5.267, 6.361], [2.333, 9.309, 7.863], [9.725, 9.627, 4.257], [9.13, 3.188, 6.479], [3.359, 6.586, 3.131], [7.097, 9.812, 3.806], [8.565, 8.459, 9.784], [8.686, 0.834, 2.642], [0.808, 2.24, 10.173], [4.902, 2.925, 2.721], [10.076, 0.926, 7.132], [1.858, 4.747, 8.037], [1.115, 6.644, 1.407], [8.346, 3.242, 9.423], [5.387, 0.464, 9.217], [7.929, 7.269, 3.203], [9.9, 9.313, 0.973], [4.888, 6.484, 6.724], [1.215, 5.198, 3.746], [4.102, 3.075, 10.167], [9.84, 7.224, 4.884], [3.127, 1.154, 6.686], [1.095, 3.914, 1.583], [8.323, 0.899, 5.267], [5.758, 0.886, 6.609], [0.351, 4.967, 10.094], [8.065, 5.533, 0.51], [1.651, 3.207, 6.026], [6.287, 7.914, 5.231], [3.074, 9.571, 2.739], [0.087, 8.61, 6.662], [4.49, 9.048, 0.601], [5.683, 7.793, 2.508], [6.693, 2.927, 5.064], [0.823, 0.97, 2.35], [10.663, 9.796, 8.923]], "Si": [[6.015, 8.538, 0.933], [0.706, 5.367, 2.247], [8.478, 10.648, 3.971], [1.691, 5.715, 9.306], [1.493, 4.743, 6.481], [4.966, 8.105, 6.208], [3.041, 2.447, 5.761], [9.016, 6.3, 3.92], [6.071, 3.451, 1.708], [0.304, 3.521, 0.199], [6.004, 10.517, 7.853], [0.048, 8.588, 5.01], [8.627, 4.519, 1.72], [8.475, 9.73, 0.227], [6.497, 5.816, 0.061], [9.098, 4.81, 6.443], [5.845, 2.501, 6.379], [4.408, 5.19, 5.725], [3.356, 10.022, 1.236], [6.776, 8.259, 3.736], [6.923, 4.357, 4.34], [9.593, 1.768, 5.85], [1.223, 1.022, 3.997], [2.206, 6.377, 4.221], [8.2, 2.162, 10.642], [2.587, 9.117, 4.201], [7.326, 4.185, 8.528], [4.442, 4.635, 10.14], [0.827, 8.682, 8.1], [3.768, 1.825, 2.672]], "Y": [[3.607, 8.107, 9.43], [7.24, 7.617, 8.306], [0.51, 0.232, 0.156], [10.223, 7.281, 0.136]]}}, "structure_relaxed_by_dft": {"cubic_cell_side_angstrom": 10.706, "positions_angstrom": {"Al": [[5.029, 1.598, 10.493], [9.224, 0.071, 8.376], [2.733, 10.216, 6.405], [9.992, 1.954, 2.688], [4.936, 6.07, 2.772]], "N": [[3.767, 8.977, 5.415], [8.828, 0.622, 10.187], [1.442, 7.868, 4.258], [9.73, 5.498, 2.527], [3.263, 5.825, 9.934], [7.339, 4.024, 2.687], [2.818, 1.837, 4.039], [2.733, 5.639, 5.668], [3.869, 0.93, 1.26], [4.379, 3.447, 6.153], [8.182, 5.445, 7.747], [8.314, 5.154, 4.938], [5.463, 5.264, 4.344], [10.583, 1.945, 4.454], [9.419, 3.077, 1.06], [5.329, 8.909, 7.688], [7.087, 9.727, 1.097], [5.345, 5.034, 1.16], [6.59, 2.332, 0.575], [6.093, 7.387, 10.41], [6.035, 4.927, 9.412], [1.115, 7.312, 9.073], [1.526, 10.283, 4.895]], "O": [[7.619, 10.113, 7.903], [2.242, 9.642, 0.117], [6.565, 3.053, 7.685], [10.684, 5.277, 6.353], [2.335, 9.313, 7.87], [9.725, 9.636, 4.256], [9.143, 3.191, 6.494], [3.388, 6.62, 3.166], [7.104, 9.815, 3.813], [8.557, 8.469, 9.807], [8.682, 0.851, 2.649], [0.779, 2.238, 10.136], [4.867, 2.938, 2.686], [10.084, 0.921, 7.144], [1.847, 4.72, 8.048], [1.134, 6.642, 1.401], [8.341, 3.245, 9.431], [5.402, 0.473, 9.219], [7.927, 7.258, 3.196], [9.906, 9.336, 0.989], [4.886, 6.487, 6.737], [1.276, 5.157, 3.714], [4.104, 3.077, 10.179], [9.847, 7.239, 4.876], [3.108, 1.144, 6.69], [1.103, 3.908, 1.544], [8.32, 0.9, 5.283], [5.757, 0.885, 6.608], [0.328, 4.973, 10.086], [8.064, 5.532, 0.512], [1.648, 3.206, 6.016], [6.282, 7.909, 5.218], [3.093, 9.565, 2.736], [0.084, 8.613, 6.664], [4.497, 9.059, 0.586], [5.684, 7.801, 2.502], [6.695, 2.926, 5.063], [0.826, 0.983, 2.346], [10.659, 9.782, 8.941]], "Si": [[6.02, 8.549, 0.93], [0.725, 5.353, 2.233], [8.48, 10.659, 3.979], [1.682, 5.707, 9.302], [1.493, 4.737, 6.487], [4.973, 8.108, 6.209], [3.04, 2.441, 5.764], [9.029, 6.303, 3.921], [6.063, 3.464, 1.708], [0.284, 3.517, 0.174], [6.006, 10.52, 7.852], [0.063, 8.608, 5.003], [8.632, 4.524, 1.722], [8.472, 9.746, 0.245], [6.494, 5.825, 0.066], [9.107, 4.814, 6.447], [5.845, 2.502, 6.379], [4.407, 5.19, 5.732], [3.353, 10.013, 1.228], [6.78, 8.262, 3.726], [6.927, 4.358, 4.343], [9.595, 1.769, 5.864], [1.221, 1.015, 4.003], [2.211, 6.369, 4.225], [8.189, 2.163, 10.647], [2.597, 9.094, 4.192], [7.329, 4.195, 8.529], [4.438, 4.638, 10.135], [0.827, 8.681, 8.101], [3.74, 1.825, 2.659]], "Y": [[3.607, 8.097, 9.426], [7.246, 7.626, 8.321], [0.521, 0.239, 0.154], [10.249, 7.32, 0.15]]}}, "run_times": ["melt and quench on the learned potential PET-MAD-S 1.6 (with VASP's single points, to correct its pressure), 6 runs (98 to 103 atoms): 6,643 to 6,990 s each on 4 vCPUs (AMD EPYC).", "r²SCAN+rVV10 relaxation in VASP, 6 runs (98 to 103 atoms): 329 to 1,025 s each on 16 vCPUs (AMD EPYC, Intel Xeon).", "r²SCAN response to a field in VASP, 4 runs (98 to 101 atoms): 1,239 to 1,815 s each on 16 vCPUs (AMD EPYC).", "r²SCAN+rVV10 force constants in VASP, 4 runs (98 to 101 atoms): 374 to 586 s each on 16 vCPUs (AMD EPYC, Intel Xeon).", "r²SCAN+rVV10 elastic constants in VASP, 6 runs (98 to 103 atoms): 497 to 1,082 s each on 16 vCPUs (AMD EPYC, Intel Xeon).", "HSE06 levels in VASP, 4 runs (98 to 101 atoms): 97 to 297 s each on 16 vCPUs (AMD EPYC, Intel Xeon).", "r²SCAN optical spectrum in VASP, 4 runs (98 to 101 atoms): 506 to 737 s each on 16 vCPUs (AMD EPYC)."]}